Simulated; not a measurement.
{"series": "Wet etching of SiF₃–C₂H₅, with 3 further water molecules", "what_changes": "the etchant", "about": "These values are gathered from the members' own records, and the series may have further members that aren't given here. A pair of members is compared in the methods that have both. The methods disagree on it if two put it in opposite orders, each by more than any stated margin, and it's otherwise too close to tell if one is within that margin. Signs are counted likewise. A percentage is null where the mean size is within the margin. Agreement between methods doesn't show that they're right.", "quantities": [{"quantity": "the free-energy barrier at 25 °C, in kJ/mol, as the largest rise from the separate reactants, their complex or an intermediate", "methods_and_checks": ["Each cluster is a free molecule, whose name gives the bond that breaks after a dash, or as atoms 1 and 2 of its SMILES, and one step's rate isn't a film's etch rate. The functionals' values are def2-TZVPD single points by PySCF 2.15.1, in SMD water unless another continuum is named, on B3LYP-D4's structures, which a learned potential proposed, and with B3LYP-D4's vibrations. Any CCSD(T) is Psi4 1.11's DLPNO, with MP2's correction to the basis limit and ωB97M-V's solvation. The separate reactants are the cluster alone, and the etchant with its waters, each at 1 mol/L but for water, which is pure. Every method's barrier is along the path whose top is the lowest found by ωB97M-V, though it may start from a minimum beside that path, and every method's highest free energy is on that same path, which needn't be the lowest by the other methods. These calculations missed their check against measurements. ωB97M-V's barriers are 13 kJ/mol (17%) off on average for molecules in water, and order 49 of 53 clearly different pairs rightly, but its differences are about as far off as the measured ones are large. Against films' etch rates it's 27 kJ/mol (30%) off for Si, Ge and their compounds, and 44 (54%) too low for metals' oxides. It orders only 24 of 35 clear pairs of films rightly, and wrongly makes nitride faster than silica in dilute HF, and Ge slower than Si in H₂O₂.", {"for": ["OH⁻", "H₃O⁺ (hydrolysis)"], "about": "Water's own path also runs in such a bath, so a barrier above water's doesn't mean that this etchant slows the step."}, {"for": ["H₃O⁺ (hydrolysis)"], "about": "H₃O⁺ has to stay beside the bond, and one of its own few waters attacks, so its barrier is probably higher than in a bath. "}], "members": [{"member": "water", "note": "Associative.", "ωB97M-V": 148.3, "PBE0-D3(BJ)": 144.0, "r²SCAN-D4": 128.9, "LC-ωPBE-D3(BJ)": 145.1, "CCSD(T)": 161.7, "ωB97M-V in C-PCM": 156.5}, {"member": "OH⁻", "note": "Associative.", "ωB97M-V": 141.2, "PBE0-D3(BJ)": 137.5, "r²SCAN-D4": 124.3, "LC-ωPBE-D3(BJ)": 141.3, "CCSD(T)": 149.6, "ωB97M-V in C-PCM": 139.2}, {"member": "H₃O⁺ (hydrolysis)", "note": "Associative.", "PBE0-D3(BJ)": 175.8, "r²SCAN-D4": 161.4, "LC-ωPBE-D3(BJ)": 179.7, "CCSD(T)": 195.4, "ωB97M-V in C-PCM": 196.3}, {"member": "HF", "note": "Associative.", "ωB97M-V": 136.5, "PBE0-D3(BJ)": 134.1, "r²SCAN-D4": 118.7, "LC-ωPBE-D3(BJ)": 136.7, "CCSD(T)": 145.7, "ωB97M-V in C-PCM": 144.8}, {"member": "F⁻", "note": "Associative.", "ωB97M-V": 126.6, "PBE0-D3(BJ)": 126.5, "r²SCAN-D4": 110.8, "LC-ωPBE-D3(BJ)": 129.6, "CCSD(T)": 135.2, "ωB97M-V in C-PCM": 124.4}, {"member": "HF₂⁻", "note": "Associative.", "ωB97M-V": 119.8, "PBE0-D3(BJ)": 127.3, "r²SCAN-D4": 101.9, "LC-ωPBE-D3(BJ)": 130.8, "CCSD(T)": 135.9, "ωB97M-V in C-PCM": 121.1}]}, {"quantity": "the path's highest free energy above the separate reactants at 25 °C, in kJ/mol", "methods_and_checks": ["Each cluster is a free molecule, whose name gives the bond that breaks after a dash, or as atoms 1 and 2 of its SMILES, and one step's rate isn't a film's etch rate. The functionals' values are def2-TZVPD single points by PySCF 2.15.1, in SMD water unless another continuum is named, on B3LYP-D4's structures, which a learned potential proposed, and with B3LYP-D4's vibrations. Any CCSD(T) is Psi4 1.11's DLPNO, with MP2's correction to the basis limit and ωB97M-V's solvation. The separate reactants are the cluster alone, and the etchant with its waters, each at 1 mol/L but for water, which is pure. Every method's barrier is along the path whose top is the lowest found by ωB97M-V, though it may start from a minimum beside that path, and every method's highest free energy is on that same path, which needn't be the lowest by the other methods. These calculations missed their check against measurements. ωB97M-V's barriers are 13 kJ/mol (17%) off on average for molecules in water, and order 49 of 53 clearly different pairs rightly, but its differences are about as far off as the measured ones are large. Against films' etch rates it's 27 kJ/mol (30%) off for Si, Ge and their compounds, and 44 (54%) too low for metals' oxides. It orders only 24 of 35 clear pairs of films rightly, and wrongly makes nitride faster than silica in dilute HF, and Ge slower than Si in H₂O₂.", {"for": ["OH⁻", "H₃O⁺ (hydrolysis)"], "about": "Water's own path also runs in such a bath, so a barrier above water's doesn't mean that this etchant slows the step."}, {"for": ["H₃O⁺ (hydrolysis)"], "about": "H₃O⁺ has to stay beside the bond, and one of its own few waters attacks, so its barrier is probably higher than in a bath. "}], "members": [{"member": "water", "ωB97M-V": 148.3, "PBE0-D3(BJ)": 144.0, "r²SCAN-D4": 128.9, "LC-ωPBE-D3(BJ)": 145.1, "CCSD(T)": 161.7, "ωB97M-V in C-PCM": 156.5}, {"member": "OH⁻", "ωB97M-V": 95.1, "PBE0-D3(BJ)": 101.2, "r²SCAN-D4": 84.8, "LC-ωPBE-D3(BJ)": 100.0, "CCSD(T)": 107.3, "ωB97M-V in C-PCM": 88.9}, {"member": "H₃O⁺ (hydrolysis)", "PBE0-D3(BJ)": 175.8, "r²SCAN-D4": 161.4, "LC-ωPBE-D3(BJ)": 179.7, "CCSD(T)": 195.4, "ωB97M-V in C-PCM": 196.3}, {"member": "HF", "ωB97M-V": 136.5, "PBE0-D3(BJ)": 134.1, "r²SCAN-D4": 118.7, "LC-ωPBE-D3(BJ)": 136.7, "CCSD(T)": 145.7, "ωB97M-V in C-PCM": 144.8}, {"member": "F⁻", "ωB97M-V": 122.7, "PBE0-D3(BJ)": 126.5, "r²SCAN-D4": 107.1, "LC-ωPBE-D3(BJ)": 129.6, "CCSD(T)": 133.8, "ωB97M-V in C-PCM": 117.1}, {"member": "HF₂⁻", "ωB97M-V": 119.8, "PBE0-D3(BJ)": 127.3, "r²SCAN-D4": 101.9, "LC-ωPBE-D3(BJ)": 130.8, "CCSD(T)": 135.9, "ωB97M-V in C-PCM": 121.1}]}, {"quantity": "the free energy of the whole reaction with the neutral reagent, between separate molecules with no explicit water at 25 °C, in kJ/mol", "methods_and_checks": ["Each cluster is a free molecule, whose name gives the bond that breaks after a dash, or as atoms 1 and 2 of its SMILES, and one step's rate isn't a film's etch rate. The functionals' values are def2-TZVPD single points by PySCF 2.15.1, in SMD water unless another continuum is named, on B3LYP-D4's structures, which a learned potential proposed, and with B3LYP-D4's vibrations. Any CCSD(T) is Psi4 1.11's DLPNO, with MP2's correction to the basis limit and ωB97M-V's solvation. The separate reactants are the cluster alone, and the etchant with its waters, each at 1 mol/L but for water, which is pure.", "Against eight measured equilibria, ωB97M-V's net reactions are 28 kJ/mol (109%) too favourable for the four in which HF replaces a borate's OH, and 6 (47%) off on average for the rest.", {"for": ["HF"], "about": "Against the NBS tables (Wagman et al., J. Phys. Chem. Ref. Data 11, Suppl. 2, 1982), ωB97M-V in SMD hydrates a lone HF 14 kJ/mol (43%) too weakly, and a water 4 kJ/mol (16%) too strongly, which by itself makes the side with HF too high."}], "members": [{"member": "water", "ωB97M-V": -89.5, "PBE0-D3(BJ)": -84.6, "r²SCAN-D4": -95.1, "LC-ωPBE-D3(BJ)": -84.1, "CCSD(T)": -93.3, "ωB97M-V in C-PCM": -96.9}, {"member": "HF", "ωB97M-V": -101.2, "PBE0-D3(BJ)": -95.3, "r²SCAN-D4": -109.9, "LC-ωPBE-D3(BJ)": -93.6, "CCSD(T)": -107.6, "ωB97M-V in C-PCM": -106.2}], "agreement": {"margin": 4.0, "all methods": {"on_each_member's_sign": {"agree": 2, "disagree": 0}, "on_each_pair's_order": {"agree": 1, "disagree": 0}}, "PBE0-D3(BJ) against ωB97M-V": {"on_each_member's_sign": {"agree": 2, "disagree": 0}, "on_each_pair's_order": {"agree": 1, "disagree": 0}, "mean_difference": 5.4, "mean_absolute_difference_as_percent_of_the_mean_size": 5.7, "mean_absolute_difference_in_changes_between_members_as_percent_of_their_mean_size": 8.5}, "r²SCAN-D4 against ωB97M-V": {"on_each_member's_sign": {"agree": 2, "disagree": 0}, "on_each_pair's_order": {"agree": 1, "disagree": 0}, "mean_difference": -7.15, "mean_absolute_difference_as_percent_of_the_mean_size": 7.5, "mean_absolute_difference_in_changes_between_members_as_percent_of_their_mean_size": 26.5}, "LC-ωPBE-D3(BJ) against ωB97M-V": {"on_each_member's_sign": {"agree": 2, "disagree": 0}, "on_each_pair's_order": {"agree": 1, "disagree": 0}, "mean_difference": 6.5, "mean_absolute_difference_as_percent_of_the_mean_size": 6.8, "mean_absolute_difference_in_changes_between_members_as_percent_of_their_mean_size": 18.8}, "CCSD(T) against ωB97M-V": {"on_each_member's_sign": {"agree": 2, "disagree": 0}, "on_each_pair's_order": {"agree": 1, "disagree": 0}, "mean_difference": -5.1, "mean_absolute_difference_as_percent_of_the_mean_size": 5.3, "mean_absolute_difference_in_changes_between_members_as_percent_of_their_mean_size": 22.2}, "ωB97M-V in C-PCM against ωB97M-V": {"on_each_member's_sign": {"agree": 2, "disagree": 0}, "on_each_pair's_order": {"agree": 1, "disagree": 0}, "mean_difference": -6.2, "mean_absolute_difference_as_percent_of_the_mean_size": 6.5, "mean_absolute_difference_in_changes_between_members_as_percent_of_their_mean_size": 20.5}}}]}